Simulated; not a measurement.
{"formula": "Ba2MnSe2F2", "space_group": "P-4m2", "property": "infrared spectrum", "method": {"name": "r²SCAN, from the harmonic vibrations at Γ and the Born charges, with those charges from Berry phases, and with the electronic permittivity in HSE06", "program": "dft", "known_error": "In our tests of r²SCAN on 200 measured infrared and Raman lines of 41 crystals, half of the frequencies were within 1.6% and nine in ten within 7%, soft ones worst, but no intensity was compared with a measurement; none of those tests was on a magnet."}, "notes": ["In our tests HSE06's electronic permittivity was 5% below the measured one in MnO, and 7 to 25% below PBEsol+U's in four oxides.", "By symmetry, the optical modes are 2A1, seen in Raman spectra alone; and 4B2 + 6E, seen in both Raman and infrared spectra.", "Only a few kinds of bond are examined in naming a mode's motion, so it may also stretch others.", "The lines are at their harmonic, transverse frequencies. Stability away from Γ wasn't calculated. Intensities are areas, averaged over directions and for a mole of the formula as it's written. A relative one has the largest as 100, and is null where symmetry forbids the line. Brackets give the direction of the field that is absorbed. Only the main shares of the kinetic energy are given.", "The remaining notes are on the crystal's structure and ground state.", "r²SCAN can choose the wrong magnetic order, or give one to a crystal that really has none."], "caution": "Some of these results are doubtful; see the notes after them.", "structure": {"cell": {"a": 4.242, "c": 9.375}, "sites": [["Ba", "2g", 0, 0.5, 0.3337], ["Mn", "1a", 0, 0, 0], ["Se", "2g", 0, 0.5, 0.8447], ["F", "1c", 0.5, 0.5, 0.5], ["F", "1d", 0, 0, 0.5]], "relaxed_in": "r²SCAN", "starting_structure": "a calculated one from the Open Quantum Materials Database"}, "values": {"infrared_active_lines": 10, "strongest_line_cm-1": 205, "its_intensity_km_per_mol": 490, "total_intensity_km_per_mol": 1778, "highest_polar_longitudinal_frequency_cm-1": 355, "lines": [{"frequency_cm-1": 76, "symmetry": "E (⊥ c)", "relative_intensity": 6, "raman_active": true, "kinetic_energy": "Ba 65%, Se 32%"}, {"frequency_cm-1": 78, "symmetry": "E (⊥ c)", "relative_intensity": 7, "raman_active": true, "kinetic_energy": "Se 34%, Ba 33%, Mn 30%"}, {"frequency_cm-1": 90, "symmetry": "B2 (∥ c)", "relative_intensity": 22, "raman_active": true, "kinetic_energy": "Se 52%, Ba 41%"}, {"frequency_cm-1": 104, "symmetry": "E (⊥ c)", "relative_intensity": 8, "raman_active": true, "kinetic_energy": "Se 57%, Ba 36%"}, {"frequency_cm-1": 117, "symmetry": "A1", "relative_intensity": null, "raman_active": true, "kinetic_energy": "Se 50%, Ba 50%"}, {"frequency_cm-1": 160, "symmetry": "A1", "relative_intensity": null, "raman_active": true, "kinetic_energy": "Ba 50%, Se 50%"}, {"frequency_cm-1": 184, "symmetry": "E (⊥ c)", "relative_intensity": 99, "raman_active": true, "kinetic_energy": "Mn 52%, Se 47%", "motion": "stretches Mn–Se"}, {"frequency_cm-1": 202, "symmetry": "B2 (∥ c)", "relative_intensity": 43, "raman_active": true, "kinetic_energy": "Mn 74%", "motion": "stretches Mn–Se"}, {"frequency_cm-1": 205, "symmetry": "E (⊥ c)", "relative_intensity": 100, "raman_active": true, "kinetic_energy": "F 88%", "motion": "stretches Ba–F"}, {"frequency_cm-1": 209, "symmetry": "B2 (∥ c)", "relative_intensity": 0, "raman_active": true, "kinetic_energy": "F 99%", "motion": "stretches Ba–F"}, {"frequency_cm-1": 261, "symmetry": "E (⊥ c)", "relative_intensity": 0, "raman_active": true, "kinetic_energy": "F 98%", "motion": "stretches Ba–F"}, {"frequency_cm-1": 288, "symmetry": "B2 (∥ c)", "relative_intensity": 79, "raman_active": true, "kinetic_energy": "F 79%", "motion": "stretches Ba–F"}]}, "ground_state": {"method": "r²SCAN", "program": "dft", "energy_above_hull_meV_per_atom": 7, "magnetic_order": "antiferromagnetic"}, "notes_on_the_results": {"notes": ["The second strongest line, at 184 cm⁻¹, is 99% as strong as the strongest, so a small error could make them change places.", "The Born charges, as means over directions and each element's atoms, are 2.84 for Ba, 1.78 for Mn, −2.08 for Se and −1.65 for F. A line's dipole needn't follow from the mean Born charges, since their principal values run from 1.03 to 2.16 for Mn, from −3.22 to −1.49 for Se and from −2.18 to −1.38 for F.", "The remaining notes are on the crystal's structure and ground state.", "Without a U, the gap in r²SCAN of a compound with moments on an open d shell can be several times too narrow."]}, "run_times": {"this_property": ["r²SCAN finite-difference Γ-point phonons with their ground state (14 atoms, 75 k-points, spin-polarised): 3.1 min on 16 vCPUs (Intel Xeon).", "r²SCAN single point with Berry-phase polarisation (14 atoms, 5×5×5 k-mesh, spin-polarised): 46 s on 4 vCPUs (Intel Xeon).", "r²SCAN single point with Berry-phase polarisation, 12 runs (14 atoms, 5×5×5 k-mesh, spin-polarised): 18 to 66 s each on 16 vCPUs, summing to 7.3 min.", "HSE06 single point (14 atoms, 3×3×3 k-mesh, spin-polarised): 36 s on 16 vCPUs (AMD EPYC).", "HSE06 DFPT permittivity and Born charges with their ground state (14 atoms, 3×3×3 k-mesh, further k-points of its own for the field's response, spin-polarised): 5.4 min on 32 vCPUs (Intel Xeon).", "Together these used 5.9 vCPU-hours."]}}